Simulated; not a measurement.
{"formula": "NaCaFeH6", "space_group": "F-43m", "property": "relaxed structure and formation energy", "method": {"name": "r²SCAN", "program": "dft", "known_error": "On compounds other than oxides and halides in our tests, it missed measured formation enthalpies by 0.06 eV per atom and volumes by 1.6% on average. Its competing phases and elements may have used any of our builds. Put on one zero, their energies agreed within 0.13 meV per atom in nine of ten, but about one magnetic run in fifty ended in another state."}, "notes": ["A learned potential took the relaxation's first steps, and DFT finished it. No distortion of lower symmetry was looked for, except any that an order of spins or orbitals brings, so the crystal may be unstable against one.", "The hull is built from a list of measured and predicted phases of these elements, in the same method. Most of those were relaxed by a learned potential and then loosely by DFT, which in a few left the potential's cell as it was.", "In our tests the cohesive energies of 22 transition metals missed by 0.4 eV per atom on average, and a compound carries its elements' errors in proportion.", "The formation energy leaves out zero-point energy, which matters with so much hydrogen.", "Our list of phases has no other structure of this formula, so none was compared.", "Its gap is called direct or indirect in the zone of the magnetic cell, which is twice as large as the crystal's primitive cell and folds its bands.", "r²SCAN can choose the wrong magnetic order, or give one to a crystal that really has none.", "r²SCAN puts the magnetic metals Cr, Fe and Co too low in energy beside many of their compounds, so this crystal's energy above the hull may be too high."], "caution": "Some of these results are doubtful; see the notes after them.", "structure": {"cell": {"a": 7.029}, "sites": [["Na", "4a", 0, 0, 0], ["Ca", "4b", 0.5, 0.5, 0.5], ["Fe", "4c", 0.25, 0.25, 0.25], ["H", "24g", 0.0251, 0.25, 0.25]], "relaxed_in": "r²SCAN", "before_relaxation": {"source": "a calculated one, made by putting other elements into a structure from the Materials Project or the Crystallography Open Database and relaxing it with the learned potential PET-OMat", "space_group": "F-43m", "cell": {"a": 7.09}, "sites": [["Na", "4a", 0, 0, 0], ["Ca", "4b", 0.5, 0.5, 0.5], ["Fe", "4c", 0.25, 0.25, 0.25], ["H", "24g", 0.0249, 0.25, 0.25]]}}, "values": {"formation_energy_eV_per_atom": -0.348, "energy_above_hull_meV_per_atom": 45, "cohesive_energy_eV_per_atom": 2.77, "band_gap_eV": 1.0, "gap_is_direct": true, "least_direct_gap_eV": 1.0, "density_g_per_cm3": 2.39, "volume_Å3_per_atom": 9.65, "magnetic_order": "antiferromagnetic", "kind_of_order_is_decided_in_this_method": true, "net_moment_μB_per_formula_unit": 0.0, "dimensions_of_bonding": 3, "is_polar": false, "nearest_neighbours_Å": {"Fe–H": 1.58, "Ca–H": 2.49, "Na–H": 2.49}, "neighbours": {"Na": "12 H at 2.49 Å [NaH₁₂ cuboctahedron]", "Ca": "12 H at 2.49 Å [CaH₁₂ cuboctahedron]", "Fe": "6 H at 1.58 Å [FeH₆ octahedron]", "H": "1 Fe at 1.58 Å, 2 Na at 2.49 Å and 2 Ca at 2.49 Å"}, "shortest_distances_of_other_pairs_Å": {"Na–Fe": 3.04, "Ca–Fe": 3.04, "Na–Ca": 3.51}, "lowest_mixture_of_other_formulas": [{"formula": "Ca2FeH6", "space_group": "Fm-3m", "share_of_atoms": 0.5, "formation_energy_eV_per_atom": -0.606, "structure_is_from": "the Materials Project"}, {"formula": "Na3FeH7", "space_group": "P4_2/mnm", "share_of_atoms": 0.407, "formation_energy_eV_per_atom": -0.223, "structure_is_from": "OQMD"}, {"formula": "H2", "share_of_atoms": 0.074}, {"formula": "Fe", "share_of_atoms": 0.018}], "energy_above_that_mixture_meV_per_atom": 45}, "notes_on_the_results": {"notes": ["Through its 12 H, Na shares faces with 6 Ca and 4 Fe, and corners with 12 Na. Through its 12 H, Ca shares faces with 6 Na and 4 Fe, and corners with 12 Ca. Through its 6 H, Fe shares faces with 4 Na and 4 Ca.", "The formation energy is relative to bcc Na, fcc Ca, ferromagnetic bcc Fe and H₂ molecules.", "In its magnetic order, a distortion strains the crystal by up to 2.3% and shifts atoms by up to 0.04 Å, which is averaged out in the structure that is given.", "Without a U, the gap in r²SCAN of a compound with moments on an open d shell can be several times too narrow."]}, "run_times": {"relaxation_and_ground_state": ["r²SCAN single point, 5 runs (9 atoms, spin-polarised): from 13 s (8×8×8 k-mesh, light settings) to 31 s (1,024 k-points) on 4 vCPUs (Intel Xeon), summing to 92 s.", "r²SCAN single point, 3 runs (spin-polarised, light settings): from 9 s (18 atoms, 256 k-points) to 32 s (36 atoms, 128 k-points) on 16 vCPUs (Intel Xeon), summing to 52 s.", "r²SCAN relaxation (9 atoms, 432 k-points, spin-polarised, 5 steps): 42 s on 4 vCPUs (Intel Xeon).", "r²SCAN single point, 6 runs: from 6 s (9 atoms, 8×8×8 k-mesh, light settings) to 26 s (18 atoms, 216 k-points, spin-polarised) on 4 vCPUs (Intel Xeon), summing to 2.0 min.", "r²SCAN relaxation (18 atoms, 96 k-points, spin-polarised, 5 steps): 11 s on 16 vCPUs (Intel Xeon).", "r²SCAN single point with band energies, 2 runs (18 atoms, 216 k-points, spin-polarised): 17 s (bands at 14 k-points) and 23 s (bands at 59 k-points) on 16 vCPUs (Intel Xeon).", "Together these used 45 vCPU-minutes."]}}